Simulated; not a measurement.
{"formula": "Cr(SeO3)F", "space_group": "P-1", "property": "lattice thermal conductivity", "of": {"temperature_K": 300}, "method": {"name": "the phonons' Boltzmann equation with three-phonon, four-phonon and isotope scattering but none by spins, and wave-like tunnelling between branches, on forces from r²SCAN+U", "program": "The DFT code, phono3py 4.13 and FourPhonon 1.3, with our own scripts for the force constants", "known_error": "In our test of r²SCAN near 300 K on 44 crystals that are bonded in three dimensions, it lay typically 13% above single crystals' measured values and 50% above polycrystals', and one in ten was off by a factor of 2. None of those was a metal or a magnet, or held hydrogen."}, "notes": ["The crystal is taken as perfectly ordered, and any mixing of its elements on one kind of site, as in a solid solution, would usually lower the conductivity, and greatly if their masses differ widely.", "The conductivity is a mean over directions, for the perfect lattice as it is at 0 K, whether or not that survives to this temperature.", "The force constants were fitted to the forces in 70 randomly displaced supercells, with Born charges found by perturbation theory with PBEsol+U, on the crystal as relaxed in that, with a U of 2.8 eV on Cr.", "The forces are those of the antiferromagnetic state that was calculated, at 0 K. Heat that the spins carry is left out, and so is their scattering of phonons. That scattering would lower the lattice's part, above all where the spins are disordered. In our test at 300 K, MnF₂, MnO and MnTe, and NiO and Fe₂O₃ with a U, came out at 0.7 to 1.4 times their measured conductivities, but Cr₂O₃ at 3.4 times.", "The strongest bonds set the cubic forces' share, which says little of a loosely held atom.", "The carriers' medians are weighted by the heat that each mode carries, and that of the free path needn't be the product of the other two. These medians follow whichever modes still carry the heat, so more scattering can raise them.", "Branches are counted from the lowest at each wavevector.", "The phonons' mesh has 637 wavevectors, and a listed mode's share of the heat is that of all its equivalent wavevectors together. The modes nearest Γ also stand for the longer waves that the mesh misses, so their shares, and those of the lowest frequencies, depend on the mesh.", "Tunnelling between branches is in the conductivity, and is left out of the shares of the heat and of the medians.", "An element's sites are numbered in the order in which the structure lists them.", "The heat capacity and the diffusivity too are the vibrations' alone.", "Wavevectors q are in the reciprocal axes of the conventional cell.", "The remaining notes are on the crystal's structure and ground state.", "In our tests on oxides, the gap in r²SCAN with a U missed measured ones by 0.5 eV on average, and was about as often too wide as too narrow.", "r²SCAN+U can choose the wrong magnetic order, or give one to a crystal that really has none."], "values": {"conductivity_W_per_m_K": 8.7, "conductivity_by_axis_W_per_m_K": {"a": 8.6, "b": 9.0, "c": 9.3}, "principal_conductivities_W_per_m_K": [6.5, 9.3, 10], "isotopically_pure_conductivity_W_per_m_K": 8.8, "conductivity_in_100_nm_grains_W_per_m_K": 5.6, "conductivity_by_axis_within_one_100_nm_grain_W_per_m_K": {"a": 5.6, "b": 5.9, "c": 5.8}, "frequency_below_which_heat_is_carried_in_100_nm_grains_cm-1": {"50%": 87, "90%": 288}, "percent_of_heat_by_the_lowest_three_branches_in_100_nm_grains": 64, "lattice_thermal_diffusivity_mm2_per_s": 3.4, "isochoric_heat_capacity_MJ_per_m3_K": 2.55, "heat_carriers": {"median_free_path_nm": 49, "median_speed_km_per_s": 3.1, "median_lifetime_ps": 14, "percent_of_heat_capacity_that_carries_half_the_heat": 0.94}, "frequency_below_which_heat_is_carried_cm-1": {"50%": 66, "90%": 229}, "percent_of_heat_by_frequency_cm-1": {"0 to 50": 28, "50 to 100": 45, "100 to 150": 8, "150 to 200": 7, "200 to 250": 3, "250 to 300": 2, "300 to 350": 2, "over 350": 4}, "percent_of_heat_by_branch": {"1": 29, "2": 29, "3": 18, "4": 2, "5": 2, "6": 1, "7 to 36": 18}, "modes_that_carry_the_most_heat": [{"branch": 2, "at": "q = (0, 0, 1/7)", "equivalent_wavevectors": 2, "frequency_cm-1": 26, "speed_km_per_s": 3.5, "lifetime_ps": 120, "percent_of_heat": 2.7}, {"branch": 2, "at": "q = (0, 1/7, 0)", "equivalent_wavevectors": 2, "frequency_cm-1": 26, "speed_km_per_s": 3.3, "lifetime_ps": 96, "percent_of_heat": 2.1}, {"branch": 1, "at": "q = (1/13, 0, 0)", "equivalent_wavevectors": 2, "frequency_cm-1": 18, "speed_km_per_s": 2.7, "lifetime_ps": 160, "percent_of_heat": 1.9}, {"branch": 1, "at": "q = (0, 0, 1/7)", "equivalent_wavevectors": 2, "frequency_cm-1": 23, "speed_km_per_s": 3.1, "lifetime_ps": 100, "percent_of_heat": 1.9}, {"branch": 2, "at": "q = (1/13, 0, 0)", "equivalent_wavevectors": 2, "frequency_cm-1": 21, "speed_km_per_s": 3.0, "lifetime_ps": 120, "percent_of_heat": 1.9}, {"branch": 3, "at": "q = (0, 0, 1/7)", "equivalent_wavevectors": 2, "frequency_cm-1": 49, "speed_km_per_s": 6.0, "lifetime_ps": 24, "percent_of_heat": 1.8}, {"branch": 1, "at": "q = (1/13, −1/7, 0)", "equivalent_wavevectors": 2, "frequency_cm-1": 31, "speed_km_per_s": 3.3, "lifetime_ps": 74, "percent_of_heat": 1.5}, {"branch": 1, "at": "q = (1/13, 0, −1/7)", "equivalent_wavevectors": 2, "frequency_cm-1": 31, "speed_km_per_s": 3.2, "lifetime_ps": 86, "percent_of_heat": 1.5}], "heat_capacity_weighted_anharmonic_linewidth_percent_of_frequency": 1.5, "cubic_forces_at_classical_thermal_displacements_percent_of_harmonic": 16, "four_phonon_percent_of_heat_carrying_phonons_scattering": 9, "tunnelling_percent_of_conductivity": 3}, "structure": {"cell": {"a": 3.886, "b": 6.267, "c": 6.313, "alpha": 101.98, "beta": 89.93, "gamma": 101.75}, "sites": [["Cr", "2i", 0.0721, 0.2163, 0.1795], ["Se", "2i", 0.205, 0.7778, 0.3295], ["O", "2i", 0.0389, 0.1181, 0.8541], ["O", "2i", 0.1214, 0.2691, 0.4952], ["O", "2i", 0.2135, 0.5297, 0.1779], ["F", "2i", 0.4273, 0.7944, 0.8167]], "relaxed_in": "r²SCAN+U (U = 1 eV on Cr)", "starting_structure": "a calculated one from the Open Quantum Materials Database"}, "ground_state": {"method": "r²SCAN+U", "program": "dft", "energy_above_hull_meV_per_atom": 0, "magnetic_order": "antiferromagnetic"}, "notes_on_the_results": {"notes": ["The direction of the lowest principal value lies 35° from the normal to b and c.", "The conductivity would be 10% higher without four-phonon scattering, and unchanged in the relaxation-time approximation.", "Our own correction for the longest sound waves, which phono3py's mesh samples poorly, gives 14% of the conductivity.", "The grains' walls are taken to scatter every phonon. The conductivity in grains includes 0.27 W/(m K) of tunnelling, which was calculated again with the walls' scattering added to the modes' widths. The values by axis within one grain include tunnelling.", "Tunnelling isn't calculated again for the mean values without four-phonon scattering and with one isotope of each element, but is held at 0.27 W/(m K).", "By the fitted force constants, the lowest optical mode at Γ is 110 cm⁻¹, with 52% of its kinetic energy on Se, 21% on Cr and 18% on O (11% on O2); and the lowest mode of the waves that double the cell, at q = (0, 1/2, 0), is 59 cm⁻¹, moving the atoms mostly along a, with 37% of its kinetic energy on Se, 30% on Cr, 22% on O (11% on O2) and 11% on F. A mode can be low because its atoms are heavy, so these shares needn't show which atom is held most loosely.", "A separate calculation of its harmonic spectrum, by frozen waves, found no imaginary mode at its own wavevectors."]}, "run_times": {"this_property": ["Drawing of randomly displaced supercells: 3 s on 4 vCPUs (Intel Xeon).", "r²SCAN+U single point, 74 runs (spin-polarised): from 9 s (72 atoms, 4 k-points) to 2.5 min (120 atoms, 9 k-points) on 16 vCPUs, summing to 36 min.", "PBEsol+U single point, 2 runs (24 atoms, spin-polarised): 6 s (36 k-points) and 22 s (144 k-points) on 16 vCPUs (AMD EPYC).", "PBEsol+U relaxation (24 atoms, 36 k-points, spin-polarised, 7 steps): 17 s on 16 vCPUs (AMD EPYC).", "PBEsol+U single point with band energies, 3 runs (24 atoms, 144 k-points, spin-polarised): from 27 s (bands at 15 k-points) to 56 s (bands at 53 k-points) on 16 vCPUs, summing to 1.9 min.", "PBEsol+U DFPT permittivity and Born charges with their ground state (24 atoms, 60 k-points, further k-points of its own for the field's response, spin-polarised): 2.4 min on 16 vCPUs (Intel Xeon).", "phono3py and FourPhonon, phonon Boltzmann transport with three-phonon scattering and randomly sampled four-phonon processes, after a fit of force constants to given forces (12 atoms, 637 three-phonon q-points): 8.6 min on 16 vCPUs (AMD EPYC).", "Together these used 13 vCPU-hours."]}}